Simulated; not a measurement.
{"formula": "TlV3S5", "space_group": "C2/m", "property": "electric field gradients and quadrupole couplings", "method": {"name": "r²SCAN", "program": "dft", "known_error": "In our tests on 74 crystals, none a known magnet or with a U, 83 quadrupole couplings lay typically 10% from the measured ones, but small ones can be far off, and in four salts with nearly degenerate d orbitals Fe's Mössbauer splittings were mostly 1.6 to 3 times too large."}, "notes": ["The gradients are for atoms at rest. Vzz is the tensor's principal value of largest size. A coupling is the size of eQVzz/h, for the isotope's tabulated quadrupole moment Q (Stone, IAEA, INDC(NDS)-0833, 2021). A site's number counts its element's sites in the structure's order.", "Spin–orbit coupling is left out, which can move the gradients at and beside Tl. In our tests it moved some heavy elements' by next to nothing, and Bi's in Bi₂Se₃ by over half.", "We haven't compared a gradient at Tl with measurement, so the known error doesn't cover it.", "The gradients are those of the magnetic state, whose order, uneven filling of the orbitals or slight distortion can give a site a gradient or an asymmetry that the structure's symmetry forbids. Where it makes a site's atoms differ, the largest is given. An NQR line leaves out the hyperfine field of that order, which would split it.", "The remaining notes are on the crystal's structure and ground state.", "r²SCAN can give a metal moments that are too large, or that the real one lacks, and can choose the wrong order.", "r²SCAN's large moments on V made several metals' volumes over 5% too large in our tests."], "caution": "Some of these results are doubtful; see the notes after them.", "values": {"sites": {"Tl": {"Vzz_1e21_V_per_m2": -6.59, "asymmetry": 0.9}, "V1": {"Vzz_1e21_V_per_m2": -4.3, "asymmetry": 0.42, "Vzz_axis": "towards a neighbouring S", "isotope": "51V", "quadrupole_coupling_size_MHz": 5.41, "highest_NQR_line_MHz": 1.14}, "V2": {"Vzz_1e21_V_per_m2": 3.71, "asymmetry": 0.28, "Vzz_axis": "towards a neighbouring S", "isotope": "51V", "quadrupole_coupling_size_MHz": 4.67, "highest_NQR_line_MHz": 0.992}, "V3": {"Vzz_1e21_V_per_m2": 3.16, "asymmetry": 0.19, "Vzz_axis": "at 15° to its shortest bond (to S)", "isotope": "51V", "quadrupole_coupling_size_MHz": 3.98, "highest_NQR_line_MHz": 0.849}, "V4": {"Vzz_1e21_V_per_m2": -2.92, "asymmetry": 0.26, "Vzz_axis": "at 70° to its shortest bond (to S)", "isotope": "51V", "quadrupole_coupling_size_MHz": 3.67, "highest_NQR_line_MHz": 0.78}, "S1": {"Vzz_1e21_V_per_m2": -2.51, "asymmetry": 0.66, "isotope": "33S", "quadrupole_coupling_size_MHz": 4.22, "highest_NQR_line_MHz": 2.26}, "S2": {"Vzz_1e21_V_per_m2": 4.32, "asymmetry": 0.54, "isotope": "33S", "quadrupole_coupling_size_MHz": 7.25, "highest_NQR_line_MHz": 3.8}, "S3": {"Vzz_1e21_V_per_m2": -1.43, "asymmetry": 0.82, "isotope": "33S", "quadrupole_coupling_size_MHz": 2.4, "highest_NQR_line_MHz": 1.33}, "S4": {"Vzz_1e21_V_per_m2": 2.37, "asymmetry": 0.72, "isotope": "33S", "quadrupole_coupling_size_MHz": 3.99, "highest_NQR_line_MHz": 2.16}, "S5": {"Vzz_1e21_V_per_m2": -0.73, "asymmetry": 0.02, "isotope": "33S", "quadrupole_coupling_size_MHz": 1.22, "highest_NQR_line_MHz": 0.609}}}, "structure": {"cell": {"a": 19.419, "b": 3.516, "c": 12.019, "beta": 122.69}, "sites": [["Tl", "4i", 0.2309, 0, 0.327], ["V", "2a", 0, 0, 0], ["V", "2c", 0, 0, 0.5], ["V", "4i", 0.3257, 0, 0.0967], ["V", "4i", 0.4887, 0, 0.7171], ["S", "4i", 0.0804, 0, 0.8928], ["S", "4i", 0.0935, 0, 0.4231], ["S", "4i", 0.2463, 0, 0.8706], ["S", "4i", 0.4171, 0, 0.3473], ["S", "4i", 0.4213, 0, 0.8385]], "relaxed_in": "r²SCAN", "starting_structure": "a guess, made by putting other elements into another crystal's structure, and relaxing or resizing it with learned potentials"}, "ground_state": {"method": "r²SCAN", "program": "dft", "energy_above_hull_meV_per_atom": 10, "magnetic_order": "ferrimagnetic", "kind_of_order_is_decided_in_this_method": false}, "notes_on_the_results": {"notes": ["By Löwdin's projections, V1's d orbitals hold 3.64 electrons, and dxy + dx²−y² − (dxz + dyz)/2 − dz² is −0.37, with z along the axis of Vzz; V2's d orbitals hold 3.70 electrons, and dxy + dx²−y² − (dxz + dyz)/2 − dz² is +0.20, with z along the axis of Vzz; V3's d orbitals hold 3.72 electrons, and dxy + dx²−y² − (dxz + dyz)/2 − dz² is +0.22, with z along the axis of Vzz. These counts move charge from anions to cations, so they compare only between sites with like neighbours, and to about 0.03 electron. A positive imbalance makes Vzz more positive, but uneven p orbitals, which aren't counted, often outweigh it.", "At Tl, S1, S2, S3, S4 and S5, a coarser mesh of k-points may change the gradient by up to a quarter, or by 0.04 × 10²¹ V/m² where it is small.", "Where the asymmetry is near 1, Vzz's sign and axis say little.", "The remaining notes are on the crystal's structure and ground state.", "The magnetic order is undecided, since the lowest states are too close to rank with confidence.", "The ground state's bands, in r²SCAN, touch or overlap only slightly, and that functional can close a real gap."]}, "run_times": {"this_property": ["r²SCAN single point with electric field gradients, 2 runs (18 atoms, spin-polarised): 90 s (300 k-points) and 2.2 min (576 k-points) on 16 vCPUs (Intel Xeon).", "r²SCAN single point (18 atoms, 320 k-points, spin-polarised): 2.2 min on 16 vCPUs (Intel Xeon).", "Together these used 95 vCPU-minutes."]}}